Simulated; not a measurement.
{"material": "amorphous Si₀.₈Hf₀.₂O₂ on monolayer WSe₂", "family": "amorphous insulators on monolayer channels", "design": {"channel": "WSe2", "host": "Si", "guest": "Hf", "share": 0.2, "nitrogen": 0}, "what": "one periodic stack of amorphous Si₀.₈Hf₀.₂O₂ and monolayer WSe₂, with two interfaces", "formula": "Hf9W12H8O94Se24Si36", "method": "A stack is periodic, with one perfect trigonal prismatic sheet of 12 formula units between the two faces of a film of the insulator. The film was melted and quenched alone by the learned potential PET-MAD, with every mass set to 25 u, and four hydrogens on each face, which extra anions balance (two H₂O in an oxide). Restraints kept it within 21 Å, the anions apart, and each hydrogen on an anion near its face. That potential, with D3's dispersion, laid the sheet on the film and set the stack's height. Then r²SCAN+rVV10 relaxed its atoms for up to about eight steps at Γ, and r²SCAN at one other k-point lined up the sheet and the film's middle by the potentials at their atoms. The insulator's edges are medians over 6 cells of the glass alone, which PET-MAD quenched and r²SCAN relaxed. They are from PBE0 with 1/ε∞ of exact exchange, in one snapshot of PET-MAD's zero-point and 300 K vibrations. The sheet is cut from the 2H crystal, as r²SCAN+rVV10 relaxes that. Its edges are the free sheet's in HSE06, each moved as spin–orbit coupling moves r²SCAN's. The code is our DFT code, but for the crystal, the spin–orbit shifts and the glass's ε∞, which are VASP's.", "check_against_measurements": {"summary": "This method failed its check, against 20 barriers for holes by photoemission on MoS₂ and WS₂ of one or more layers. A change of insulator was 1.31 eV off (root mean square), where 0.5 was allowed and predicting no change gives 1.28. The values were 1.0 eV off, and the worst, one each of TiO₂ and ZnO, 2.5 eV. Three changes of channel on silica were 0.95 eV off, against 0.57. Six conduction edges by internal photoemission were from 0.4 eV too low to 1.4 eV too high. These figures are from before hydrogen was tethered to the anions in the melt. The channel's gap, which the barrier for electrons subtracts, is unchecked, as are the density, the permittivity and the bonds.", "properties": {}}, "caveats": ["The barriers rest on the dipoles of the film's faces, which the potential and the assumed amount of hydrogen set, and the standard errors leave that out. The potential feels no long-range field, and nothing keeps a film unpolarised. So a stack's barriers are for the film's middle, between faces whose own can differ by 2 eV. An insulator that is grown on a sheet may meet it quite differently, and its screening of the sheet's gap isn't included.", "A stack has a gap if r²SCAN gives it over 0.3 eV at its one k-point. The others are averaged in, and the mean is unsound if they are the majority.", "By our own rule, a cell is partly crystallised if its cations' strongest Bragg peak is over half a perfect crystal's. Glassy ones have 0.15 to 0.4 of it, and some lie between.", "The hybrid's gaps of these glasses can miss those of real films by about 2 eV either way. Silica's is 9.9 eV against a measured 8.9 (Afanas'ev and Stesmans, 2000).", "The quick quench leaves defects in some films, such as molecules of water, or silicon with under four anions."], "against_photoemission": "This very pair wasn't compared. In the check's SiO₂ on multilayer WSe₂, the insulator's conduction edge over the channel's valence edge is 0.41 eV below one group's measured value. This design may miss by another amount.", "this_stack": {"electron_barrier_ev": 2.323, "hole_barrier_ev": 4.87, "r2scan_gap_at_one_k_point_ev": 2.286}, "mean_of_all_stacks": {"electron_barrier_ev": 2.256, "hole_barrier_ev": 4.937, "percent_with_a_gap": 93.75}, "partly_crystallised": false, "strongest_bragg_peak_of_the_cations": 0.17, "closest_pair_across_without_hydrogen": {"atoms": "Se–O", "angstrom": 3.11}, "hydrogens_on_no_anion": 0, "oxygens_with_two_or_more_hydrogens": 1, "silicons_with_under_four_anions": 0, "quench_ps": 13.8, "structure_from_learned_potential": {"lattice_angstrom": [[11.424, 0.0, 0.0], [-5.712, 9.894, 0.0], [0.0, 0.0, 27.456]], "sites_fractional": [["W", 0.1708, 0.6644, 0.0666], ["Se", 0.8381, 0.3316, 0.007], ["Se", 0.8377, 0.3311, 0.128], ["W", 0.3397, 0.9983, 0.066], ["Se", 0.0029, 0.6629, 0.0064], ["Se", 0.005, 0.6651, 0.1275], ["W", 0.1714, 0.1663, 0.0664], ["Se", 0.8367, 0.8301, 0.0064], ["Se", 0.8378, 0.8315, 0.1271], ["W", 0.3375, 0.4973, 0.067], ["Se", 0.0043, 0.165, 0.006], ["Se", 0.0046, 0.1643, 0.1275], ["W", 0.5046, 0.8311, 0.0666], ["Se", 0.1706, 0.4971, 0.0063], ["Se", 0.1709, 0.4983, 0.1274], ["W", 0.5031, 0.3306, 0.0675], ["Se", 0.1711, 0.9978, 0.006], ["Se", 0.1736, 0.9992, 0.1254], ["W", 0.6696, 0.6643, 0.0674], ["Se", 0.3386, 0.3318, 0.006], ["Se", 0.3368, 0.3311, 0.1279], ["W", 0.8382, 0.9984, 0.0666], ["Se", 0.5042, 0.664, 0.0063], ["Se", 0.5032, 0.6648, 0.1278], ["W", 0.6716, 0.1647, 0.0671], ["Se", 0.3379, 0.8304, 0.0058], ["Se", 0.3378, 0.8315, 0.1266], ["W", 0.8375, 0.4976, 0.0676], ["Se", 0.5062, 0.1662, 0.0063], ["Se", 0.5043, 0.1636, 0.1276], ["W", 0.0039, 0.8303, 0.0663], ["Se", 0.6699, 0.4978, 0.0078], ["Se", 0.6704, 0.4975, 0.1281], ["W", 0.0043, 0.3307, 0.0671], ["Se", 0.6714, 0.9983, 0.006], ["Se", 0.6714, 0.9976, 0.1271], ["O", 0.5512, 0.0505, 0.7268], ["Hf", 0.6242, 0.6811, 0.3964], ["Si", 0.1151, 0.7499, 0.4102], ["O", 0.6472, 0.8413, 0.6164], ["O", 0.299, 0.1905, 0.6898], ["O", 0.4225, 0.358, 0.5177], ["O", 0.4134, 0.056, 0.6475], ["O", 0.2458, 0.422, 0.2525], ["Si", 0.8905, 0.4398, 0.2754], ["Si", 0.725, 0.2617, 0.5798], ["O", 0.0236, 0.6017, 0.4351], ["O", 0.4369, 0.1147, 0.5196], ["Si", 0.5019, 0.5188, 0.5033], ["O", 0.7122, 0.331, 0.8312], ["O", 0.9321, 0.8522, 0.8217], ["O", 0.8234, 0.8801, 0.3737], ["O", 0.3158, 0.4511, 0.7422], ["Si", 0.6044, 0.8018, 0.7771], ["O", 0.1812, 0.3887, 0.642], ["O", 0.6602, 0.5996, 0.3444], ["O", 0.9761, 0.3912, 0.6768], ["O", 0.6928, 0.3207, 0.429], ["O", 0.2941, 0.6793, 0.2363], ["O", 0.2069, 0.6343, 0.5198], ["Si", 0.3155, 0.0222, 0.4035], ["Si", 0.6683, 0.44, 0.6492], ["O", 0.2318, 0.5599, 0.3219], ["O", 0.5348, 0.0713, 0.8474], ["Si", 0.8875, 0.9847, 0.3264], ["Si", 0.9145, 0.8525, 0.4167], ["O", 0.9206, 0.3729, 0.4761], ["Si", 0.3022, 0.1041, 0.641], ["O", 0.2147, 0.7309, 0.3735], ["O", 0.2746, 0.9041, 0.2533], ["O", 0.2281, 0.8879, 0.4381], ["O", 0.0444, 0.4993, 0.2523], ["O", 0.476, 0.0815, 0.4059], ["Si", 0.6943, 0.0546, 0.7219], ["O", 0.6222, 0.0991, 0.5721], ["O", 0.02, 0.9822, 0.3113], ["Si", 0.9508, 0.1918, 0.7663], ["O", 0.8605, 0.2886, 0.2922], ["O", 0.7992, 0.4739, 0.9133], ["O", 0.7067, 0.1523, 0.3669], ["O", 0.2847, 0.1367, 0.423], ["O", 0.4698, 0.2075, 0.7864], ["O", 0.778, 0.7417, 0.4439], ["Hf", 0.664, 0.4528, 0.3014], ["O", 0.414, 0.8229, 0.313], ["Hf", 0.0165, 0.8537, 0.6837], ["O", 0.2945, 0.935, 0.7257], ["O", 0.3912, 0.7197, 0.5896], ["O", 0.0245, 0.3381, 0.7916], ["O", 0.6183, 0.8798, 0.8276], ["O", 0.666, 0.3129, 0.6221], ["O", 0.2692, 0.2001, 0.2688], ["O", 0.4945, 0.2692, 0.8811], ["O", 0.4607, 0.6157, 0.6595], ["Si", 0.3583, 0.1982, 0.5348], ["Hf", 0.3588, 0.4221, 0.6757], ["O", 0.3093, 0.3718, 0.3417], ["O", 0.5093, 0.9288, 0.2274], ["Hf", 0.1961, 0.0105, 0.2858], ["O", 0.4469, 0.8464, 0.669], ["O", 0.7581, 0.4673, 0.698], ["O", 0.8888, 0.3186, 0.5829], ["O", 0.7949, 0.589, 0.8307], ["O", 0.9034, 0.0495, 0.605], ["Hf", 0.2957, 0.4292, 0.407], ["O", 0.4516, 0.8768, 0.5145], ["O", 0.0008, 0.1779, 0.7126], ["O", 0.9742, 0.0935, 0.8028], ["O", 0.1941, 0.0707, 0.818], ["O", 0.6761, 0.9051, 0.7315], ["Si", 0.7478, 0.2844, 0.4776], ["Si", 0.0389, 0.9978, 0.7993], ["O", 0.0403, 0.9002, 0.2274], ["O", 0.3433, 0.2009, 0.5935], ["Si", 0.5335, 0.0425, 0.5218], ["O", 0.0072, 0.6761, 0.6772], ["O", 0.8536, 0.843, 0.6608], ["O", 0.6526, 0.5791, 0.5239], ["O", 0.6787, 0.713, 0.7857], ["O", 0.8815, 0.6989, 0.7452], ["O", 0.7925, 0.1501, 0.7648], ["O", 0.6591, 0.1187, 0.4814], ["O", 0.2062, 0.1187, 0.5121], ["Si", 0.7846, 0.643, 0.5609], ["O", 0.4324, 0.6709, 0.3831], ["Si", 0.8212, 0.4746, 0.8548], ["Si", 0.4238, 0.9636, 0.6908], ["O", 0.8667, 0.5182, 0.3204], ["O", 0.9114, 0.6198, 0.5452], ["Si", 0.369, 0.8365, 0.2571], ["O", 0.1115, 0.5702, 0.6108], ["Si", 0.5531, 0.2207, 0.8351], ["Si", 0.3317, 0.36, 0.2827], ["Si", 0.2995, 0.5843, 0.7508], ["Si", 0.9029, 0.5784, 0.718], ["O", 0.4927, 0.5163, 0.4411], ["O", 0.7618, 0.4215, 0.2428], ["Si", 0.1255, 0.4957, 0.6589], ["Si", 0.611, 0.2113, 0.3851], ["O", 0.1713, 0.2668, 0.444], ["O", 0.4917, 0.4343, 0.2705], ["O", 0.9495, 0.3594, 0.3821], ["Si", 0.327, 0.7003, 0.3506], ["Si", 0.0411, 0.4848, 0.7983], ["O", 0.2266, 0.5968, 0.7007], ["Hf", 0.0182, 0.527, 0.5501], ["O", 0.1537, 0.9735, 0.6368], ["Si", 0.1624, 0.125, 0.4565], ["O", 0.7547, 0.113, 0.669], ["O", 0.9617, 0.5212, 0.758], ["Si", 0.8592, 0.2341, 0.3459], ["O", 0.0013, 0.7893, 0.3933], ["Si", 0.8171, 0.7129, 0.7969], ["O", 0.1743, 0.4944, 0.427], ["O", 0.9187, 0.1321, 0.3433], ["O", 0.2035, 0.5827, 0.7951], ["O", 0.7349, 0.5688, 0.613], ["Si", 0.1995, 0.5345, 0.2638], ["Hf", 0.2957, 0.0953, 0.7548], ["O", 0.074, 0.9764, 0.7424], ["Si", 0.3686, 0.7121, 0.5322], ["Hf", 0.9427, 0.2107, 0.6479], ["Si", 0.0192, 0.4573, 0.4279], ["O", 0.7202, 0.3379, 0.5286], ["Si", 0.8076, 0.8884, 0.6115], ["O", 0.2668, 0.9948, 0.3478], ["O", 0.8277, 0.8008, 0.5676], ["O", 0.521, 0.4076, 0.6644], ["Si", 0.4922, 0.7577, 0.6353], ["O", 0.0151, 0.9936, 0.4439], ["O", 0.7689, 0.9265, 0.2844], ["O", 0.5821, 0.2901, 0.3424], ["O", 0.4475, 0.7086, 0.7619], ["O", 0.4344, 0.6159, 0.5127], ["O", 0.9736, 0.4993, 0.8486], ["H", 0.071, 0.9032, 0.194], ["H", 0.9684, 0.9214, 0.2263], ["H", 0.5906, 0.9465, 0.2444], ["H", 0.7223, 0.8301, 0.2797], ["H", 0.5911, 0.9479, 0.828], ["H", 0.3987, 0.2356, 0.879], ["H", 0.5437, 0.0569, 0.8814], ["H", 0.7085, 0.4496, 0.9226]]}, "structure_after_r2scan": {"lattice_angstrom": [[11.424, 0.0, 0.0], [-5.712, 9.894, 0.0], [0.0, 0.0, 27.456]], "sites_fractional": [["W", 0.2015, 0.6869, 0.0744], ["Se", 0.8674, 0.3539, 0.0143], ["Se", 0.868, 0.3533, 0.1364], ["W", 0.3684, 0.0213, 0.075], ["Se", 0.0332, 0.6864, 0.0143], ["Se", 0.0357, 0.686, 0.1353], ["W", 0.2011, 0.1878, 0.0754], ["Se", 0.8675, 0.8533, 0.0149], ["Se", 0.868, 0.8541, 0.1363], ["W", 0.3681, 0.5205, 0.0754], ["Se", 0.0345, 0.1871, 0.0143], ["Se", 0.0347, 0.1879, 0.1364], ["W", 0.535, 0.8541, 0.0752], ["Se", 0.2013, 0.5197, 0.0141], ["Se", 0.2004, 0.5201, 0.1354], ["W", 0.5341, 0.3536, 0.0759], ["Se", 0.2009, 0.0208, 0.0145], ["Se", 0.2023, 0.0216, 0.136], ["W", 0.7002, 0.687, 0.0759], ["Se", 0.3683, 0.354, 0.0146], ["Se", 0.3675, 0.354, 0.1366], ["W", 0.8686, 0.0213, 0.0753], ["Se", 0.5348, 0.6871, 0.0146], ["Se", 0.5335, 0.6875, 0.1367], ["W", 0.7015, 0.1876, 0.0754], ["Se", 0.3687, 0.8546, 0.014], ["Se", 0.3673, 0.8536, 0.135], ["W", 0.8668, 0.5194, 0.0755], ["Se", 0.5353, 0.1883, 0.0145], ["Se", 0.5345, 0.1866, 0.1366], ["W", 0.0349, 0.8539, 0.0754], ["Se", 0.7001, 0.5208, 0.0154], ["Se", 0.7006, 0.5203, 0.1367], ["W", 0.0338, 0.3533, 0.075], ["Se", 0.7019, 0.0211, 0.0145], ["Se", 0.7019, 0.021, 0.1359], ["O", 0.5369, 0.0453, 0.7247], ["Hf", 0.6237, 0.6797, 0.3944], ["Si", 0.1078, 0.7441, 0.4072], ["O", 0.6355, 0.8371, 0.6147], ["O", 0.285, 0.1864, 0.6873], ["O", 0.4168, 0.3549, 0.5161], ["O", 0.4, 0.0519, 0.6454], ["O", 0.2507, 0.4216, 0.2519], ["Si", 0.8945, 0.4389, 0.2759], ["Si", 0.7143, 0.2587, 0.5769], ["O", 0.0161, 0.5971, 0.4333], ["O", 0.4275, 0.1096, 0.5175], ["Si", 0.4941, 0.5147, 0.5004], ["O", 0.6986, 0.326, 0.8267], ["O", 0.9189, 0.8458, 0.8201], ["O", 0.8261, 0.8765, 0.366], ["O", 0.3018, 0.4456, 0.7403], ["Si", 0.591, 0.7965, 0.7751], ["O", 0.1685, 0.3844, 0.64], ["O", 0.6566, 0.5864, 0.3465], ["O", 0.9626, 0.3875, 0.6741], ["O", 0.6827, 0.3102, 0.4255], ["O", 0.3008, 0.6812, 0.2392], ["O", 0.1971, 0.6292, 0.5175], ["Si", 0.3092, 0.0157, 0.3995], ["Si", 0.6553, 0.4359, 0.6464], ["O", 0.2391, 0.5554, 0.3234], ["O", 0.5172, 0.0663, 0.8439], ["Si", 0.8883, 0.9848, 0.3194], ["Si", 0.914, 0.8538, 0.4107], ["O", 0.9111, 0.3678, 0.474], ["Si", 0.2881, 0.0992, 0.6387], ["O", 0.2068, 0.7228, 0.371], ["O", 0.2993, 0.9163, 0.2523], ["O", 0.2211, 0.8826, 0.4347], ["O", 0.0508, 0.501, 0.2549], ["O", 0.469, 0.0681, 0.3997], ["Si", 0.6799, 0.049, 0.72], ["O", 0.6129, 0.0957, 0.5701], ["O", 0.0162, 0.9822, 0.2991], ["Si", 0.936, 0.1861, 0.7651], ["O", 0.8609, 0.2851, 0.2906], ["O", 0.7782, 0.4571, 0.9118], ["O", 0.7055, 0.1442, 0.3647], ["O", 0.29, 0.1358, 0.421], ["O", 0.4551, 0.205, 0.7831], ["O", 0.7788, 0.7502, 0.4405], ["Hf", 0.6645, 0.4479, 0.3], ["O", 0.4174, 0.8251, 0.3159], ["Hf", 0.0033, 0.8473, 0.6822], ["O", 0.28, 0.9304, 0.7235], ["O", 0.3798, 0.7137, 0.5874], ["O", 0.0099, 0.3318, 0.7908], ["O", 0.6064, 0.876, 0.8253], ["O", 0.6546, 0.3102, 0.6188], ["O", 0.2724, 0.1973, 0.2656], ["O", 0.4874, 0.2693, 0.8785], ["O", 0.4472, 0.6117, 0.6581], ["Si", 0.349, 0.1939, 0.5321], ["Hf", 0.3456, 0.4181, 0.6737], ["O", 0.3162, 0.3683, 0.3394], ["O", 0.5301, 0.9202, 0.2317], ["Hf", 0.1979, 0.0056, 0.2799], ["O", 0.433, 0.8419, 0.6666], ["O", 0.7429, 0.4618, 0.6957], ["O", 0.8778, 0.3147, 0.5802], ["O", 0.7794, 0.5831, 0.8303], ["O", 0.8912, 0.0454, 0.6035], ["Hf", 0.2944, 0.4344, 0.4018], ["O", 0.4431, 0.8718, 0.5127], ["O", 0.9878, 0.1753, 0.7112], ["O", 0.958, 0.0858, 0.801], ["O", 0.18, 0.0654, 0.8158], ["O", 0.661, 0.899, 0.7291], ["Si", 0.7382, 0.2779, 0.4747], ["Si", 0.0244, 0.9916, 0.7975], ["O", 0.0443, 0.832, 0.2364], ["O", 0.3286, 0.1939, 0.5906], ["Si", 0.5241, 0.0374, 0.5198], ["O", 0.9924, 0.6691, 0.6754], ["O", 0.8415, 0.8381, 0.6593], ["O", 0.6461, 0.5783, 0.5206], ["O", 0.666, 0.7084, 0.7839], ["O", 0.8679, 0.6915, 0.744], ["O", 0.7777, 0.1437, 0.763], ["O", 0.6498, 0.1122, 0.4794], ["O", 0.1989, 0.1171, 0.5078], ["Si", 0.775, 0.6404, 0.5586], ["O", 0.43, 0.6701, 0.3849], ["Si", 0.8043, 0.4662, 0.8536], ["Si", 0.4099, 0.959, 0.6887], ["O", 0.8667, 0.5115, 0.322], ["O", 0.9009, 0.6158, 0.5431], ["Si", 0.3841, 0.8395, 0.2584], ["O", 0.0998, 0.5662, 0.6082], ["Si", 0.5395, 0.2175, 0.8318], ["Si", 0.3359, 0.3565, 0.2801], ["Si", 0.2852, 0.5789, 0.749], ["Si", 0.8881, 0.5712, 0.7161], ["O", 0.4888, 0.514, 0.4388], ["O", 0.7702, 0.4266, 0.2423], ["Si", 0.1127, 0.4915, 0.6567], ["Si", 0.6057, 0.2003, 0.3809], ["O", 0.1757, 0.2692, 0.4384], ["O", 0.496, 0.4318, 0.268], ["O", 0.9456, 0.3532, 0.3808], ["Si", 0.3269, 0.6998, 0.3513], ["Si", 0.0254, 0.4785, 0.7968], ["O", 0.213, 0.5917, 0.6988], ["Hf", 0.0079, 0.5229, 0.5473], ["O", 0.1394, 0.9682, 0.6352], ["Si", 0.1638, 0.1265, 0.4512], ["O", 0.742, 0.1089, 0.6673], ["O", 0.946, 0.5121, 0.7556], ["Si", 0.8585, 0.2285, 0.344], ["O", 0.9952, 0.783, 0.3889], ["Si", 0.8031, 0.7059, 0.7958], ["O", 0.1682, 0.4912, 0.4263], ["O", 0.9208, 0.129, 0.3415], ["O", 0.1881, 0.5768, 0.793], ["O", 0.7224, 0.5653, 0.6105], ["Si", 0.2057, 0.5339, 0.2647], ["Hf", 0.281, 0.0907, 0.7527], ["O", 0.0584, 0.971, 0.7404], ["Si", 0.3589, 0.7064, 0.5299], ["Hf", 0.9295, 0.2063, 0.6463], ["Si", 0.0131, 0.4531, 0.4262], ["O", 0.7088, 0.3327, 0.5251], ["Si", 0.796, 0.8841, 0.6099], ["O", 0.2505, 0.9874, 0.345], ["O", 0.8178, 0.798, 0.5659], ["O", 0.507, 0.4028, 0.6606], ["Si", 0.4803, 0.7537, 0.6334], ["O", 0.018, 0.9966, 0.4361], ["O", 0.7635, 0.9341, 0.2805], ["O", 0.5795, 0.2795, 0.3377], ["O", 0.4334, 0.703, 0.7605], ["O", 0.4247, 0.6101, 0.5107], ["O", 0.9581, 0.4946, 0.8467], ["H", 0.0714, 0.7868, 0.2124], ["H", 0.964, 0.831, 0.2243], ["H", 0.6078, 0.9494, 0.2528], ["H", 0.7645, 0.8862, 0.2518], ["H", 0.5811, 0.9453, 0.8265], ["H", 0.3921, 0.2379, 0.8799], ["H", 0.5064, 0.0439, 0.8779], ["H", 0.6855, 0.4257, 0.9206]]}, "definitions": "The barrier for holes is the channel's valence edge less the insulator's, and that for electrons is the insulator's conduction edge less the channel's. By our own rule, the glass's valence edge passes over one filled level for every 20 anions, which in oxides usually puts it 0.2 to 0.7 eV under the highest, and with nitrogen can put it further. Its conduction edge passes over up to as many empty levels that are spread over fewer than ten atoms.", "run_times": ["r²SCAN and HSE06 on the channel in our DFT code, 2 runs (3 to 12 atoms): 24 to 45 s each on 16 vCPUs (AMD EPYC, Intel Xeon).", "melt, quench and vibrations of the glass with PET-MAD, 6 runs (105 atoms): 878 to 936 s each on 4 vCPUs (Intel Xeon).", "r²SCAN relaxation of the glass in our DFT code, 6 runs (105 atoms): 92 to 231 s each on 16 vCPUs (AMD EPYC, Intel Xeon).", "levels of the glass in our DFT code, once with HSE06 and twice with dielectric-dependent PBE0, 6 runs (105 atoms): 227 to 608 s each on 16 vCPUs (AMD EPYC, Intel Xeon).", "melt and quench of the film with PET-MAD, 16 runs (147 atoms): 2,229 to 2,864 s each on 4 vCPUs (AMD EPYC).", "relaxation of the sheet on the film with PET-MAD and D3, 16 runs (183 atoms): 374 to 1,262 s each on 4 vCPUs (AMD EPYC).", "r²SCAN+rVV10 relaxation of the stack in our DFT code, 16 runs (183 atoms): 107 to 355 s each on 16 vCPUs (AMD EPYC, Intel Xeon)."]}